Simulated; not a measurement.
{"formula": "Ca2Pt5Cu2In", "space_group": "P4/mbm", "property": "plasma frequency and Fermi velocity", "method": {"name": "r²SCAN", "program": "The DFT code and BoltzTraP2 26.3.1", "known_error": "In our tests on 28 metals, its plasma frequencies missed the measured ones by 13% in the median and were mostly too high, most of all in the magnets Fe and FeSn, at 1.7 and 2.6 times the measured."}, "notes": ["BoltzTraP2 interpolated the bands from 2783 irreducible k-points. The sums over the Fermi surface are at 300 K, without spin–orbit coupling. The plasma frequency is Drude's, unscreened. All electrons are taken to have one mean free path λ, which isn't calculated. Correlations that make electrons heavier are left out."], "structure": {"cell": {"a": 9.368, "c": 3.902}, "sites": [["Ca", "4g", 0.1752, 0.6752, 0], ["Pt", "2c", 0, 0.5, 0.5], ["Pt", "8j", 0.0675, 0.2099, 0.5], ["Cu", "4g", 0.3777, 0.8777, 0], ["In", "2a", 0, 0, 0]], "relaxed_in": "r²SCAN", "starting_structure": "a calculated one from the Alexandria database"}, "values": {"plasma_frequency_eV": 3.66, "rms_fermi_velocity_1e5_m_per_s": 4.74, "resistivity_times_mean_free_path_1e-16_ohm_m2": 19.2, "lowest_plasma_frequency_eV": 3.23, "highest_plasma_frequency_eV": 4.38, "resistivity_times_mean_free_path_along_best_axis_1e-16_ohm_m2": 14.0, "resistivity_times_mean_free_path_along_worst_axis_1e-16_ohm_m2": 23.6}, "ground_state": {"method": "r²SCAN", "program": "dft", "energy_above_hull_meV_per_atom": 38, "magnetic_order": "none"}, "notes_on_the_results": {"notes": ["The plasma frequency is 3.23 eV in the ab plane and 4.38 along c, with a root mean square of 3.66. On their own k-mesh, these sums have 0.39 states per eV and atom at the Fermi level.", "The resistivity times λ is 23.6 × 10⁻¹⁶ Ω m² in the ab plane and 14.0 along c, with a harmonic mean of 19.2."]}, "run_times": {"this_property": ["r²SCAN single point with band energies, 16 runs (20 atoms, 126 k-points): from 16 s (bands at 36 k-points) to 2.1 min (bands at 320 k-points) on 16 vCPUs, summing to 20 min.", "BoltzTraP2, band interpolation and Boltzmann transport, 6 runs (20 atoms, 9 bands): from 3 s (36 irreducible k-points) to 52 s (2,783 irreducible k-points) on 4 vCPUs (Intel Xeon), summing to 78 s.", "Together these used 5.4 vCPU-hours."]}}